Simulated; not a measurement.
{"formula": "Cs2Ag2CaCl6", "space_group": "C2/m", "property": "relaxed structure and formation energy", "method": {"name": "r²SCAN+rVV10", "program": "dft"}, "notes": ["A learned potential took the relaxation's first steps, and DFT finished it. No distortion of lower symmetry was looked for, except any that an order of spins or orbitals brings, so the crystal may be unstable against one.", "The hull is built from a list of measured and predicted phases of these elements, in the same method. Most of those were relaxed by a learned potential and then loosely by DFT, which in a few left the potential's cell as it was.", "In our tests the cohesive energies of 22 transition metals missed by 0.4 eV per atom on average, and a compound carries its elements' errors in proportion.", "A label such as Cl1 counts that element's sites, in the structure's order.", "The formation energy is relative to bcc Cs, fcc Ag, fcc Ca and Cl₂ molecules.", "Our list of phases has no other structure of this formula, so none was compared.", "r²SCAN+rVV10 puts Cu's and Ag's filled d levels too high, so such a compound's gap is typically 1 to 2 eV too narrow, and can close."], "values": {"formation_energy_eV_per_atom": -1.841, "energy_above_hull_meV_per_atom": 56, "cohesive_energy_eV_per_atom": 3.48, "band_gap_eV": 3.47, "gap_is_direct": false, "least_direct_gap_eV": 3.55, "density_g_per_cm3": 3.65, "volume_Å3_per_atom": 30.36, "magnetic_order": "none", "dimensions_of_bonding": 3, "is_polar": false, "nearest_neighbours_Å": {"Ag–Cl": 2.44, "Ca–Cl": 2.7, "Cs–Cl": 3.46}, "neighbours": {"Cs": "8 Cl at 3.46 to 3.88 Å and 1 Ag at 3.80 Å [2 more Cl at 4.40 Å]", "Ag": "5 Cl (1 at 2.44, 2 at 2.53 and 2 at 3.36 Å) and 1 Ag at 2.80 Å", "Ca": "6 Cl (4 at 2.70 and 2 at 2.73 Å) [CaCl₆ octahedron, angles 85 to 95°]", "Cl1": "1 Ag at 2.44 Å, 1 Ca at 2.73 Å and 4 Cs (1 at 3.52, 2 at 3.81 and 1 at 3.88 Å)", "Cl2": "2 Ag at 2.53 and 3.36 Å, 1 Ca at 2.70 Å and 2 Cs at 3.46 and 3.56 Å"}, "lowest_mixture_of_other_formulas": [{"formula": "CsCaCl3", "space_group": "Pm-3m", "share_of_atoms": 0.455, "formation_energy_eV_per_atom": -2.691, "structure_is_from": "the Materials Project"}, {"formula": "CsAgCl2", "space_group": "Cmcm", "share_of_atoms": 0.364, "formation_energy_eV_per_atom": -1.518, "structure_is_from": "the Materials Project"}, {"formula": "AgCl", "space_group": "Fm-3m", "share_of_atoms": 0.182, "formation_energy_eV_per_atom": -0.673, "structure_is_from": "the Materials Project"}], "energy_above_that_mixture_meV_per_atom": 56}, "structure": {"cell": {"a": 14.073, "b": 7.395, "c": 7.383, "beta": 119.62}, "sites": [["Cs", "4i", 0.2416, 0, 0.7012], ["Ag", "4i", 0.4177, 0, 0.2906], ["Ca", "2a", 0, 0, 0], ["Cl", "4i", 0.2208, 0, 0.1577], ["Cl", "8j", 0.0417, 0.2505, 0.2965]], "relaxed_in": "r²SCAN+rVV10", "before_relaxation": {"source": "a calculated one from the Alexandria database", "space_group": "C2/m", "cell": {"a": 13.782, "b": 7.772, "c": 7.918, "beta": 119.78}, "sites": [["Cs", "4i", 0.2307, 0, 0.6968], ["Ag", "4i", 0.434, 0, 0.2805], ["Ca", "2a", 0, 0, 0], ["Cl", "4i", 0.2274, 0, 0.1429], ["Cl", "8j", 0.0439, 0.2388, 0.2864]]}}, "notes_on_the_results": {"notes": ["Through its 5 Cl, Ag shares a face with 1 Ag, and corners with 5 Ca. Through its 6 Cl, Ca shares corners with 10 Ag. That count leaves out Cs.", "No moments survive from a start with parallel spins.", "The band gap is indirect, from the zone-boundary point k = (0, 0, 0.5) to Γ. The least direct gap lies at Γ. Here k is in the reciprocal axes of the conventional cell."], "on_the_method": {"known_error": "On compounds with a large volume per atom in our tests, it missed measured formation enthalpies by 0.06 eV per atom and volumes by 1.7% on average. Its competing phases and elements may have used any of our builds. Put on one zero, their energies agreed within 0.13 meV per atom in nine of ten, but about one magnetic run in fifty ended in another state."}}, "run_times": {"relaxation_and_ground_state": ["The learned potential PET-MAD, first guess at the structure, which DFT may not use (11 atoms): 8 s on 4 vCPUs (AMD EPYC).", "r²SCAN+rVV10 single point (11 atoms, 3×3×3 k-mesh, spin-polarised): 28 s on 4 vCPUs (Intel Xeon).", "r²SCAN+rVV10 single point (11 atoms, 120 k-points): 6 s on 16 vCPUs (AMD EPYC).", "r²SCAN+rVV10 relaxation (11 atoms, 3×3×3 k-mesh, 7 steps): 10 s on 16 vCPUs (Intel Xeon).", "r²SCAN+rVV10 single point with band energies (11 atoms, 3×3×3 k-mesh, bands at 76 k-points): 17 s on 16 vCPUs (Intel Xeon).", "r²SCAN+rVV10 single point with band energies, 2 runs (11 atoms, 3×3×3 k-mesh): 11 s (bands at 11 k-points) and 14 s (bands at 21 k-points) on 4 vCPUs (Intel Xeon).", "Together these used 13 vCPU-minutes."]}}